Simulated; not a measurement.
{"formula": "FeRh4Zn3", "space_group": "Pmmm", "property": "plasma frequency and Fermi velocity", "method": {"name": "r²SCAN", "program": "The DFT code and BoltzTraP2 26.3.1", "known_error": "In our tests on 28 metals, its plasma frequencies missed the measured ones by 13% in the median and were mostly too high, most of all in the magnets Fe and FeSn, at 1.7 and 2.6 times the measured."}, "notes": ["BoltzTraP2 interpolated the bands from 3104 irreducible k-points. The sums over the Fermi surface are at 300 K, without spin–orbit coupling. The plasma frequency is Drude's, unscreened. All electrons are taken to have one mean free path λ, which isn't calculated. Correlations that make electrons heavier are left out.", "These are the figures of the magnetic order that is given, and can change much with that order.", "The remaining notes are on the crystal's structure and ground state.", "r²SCAN puts the magnetic metals Cr, Fe and Co too low in energy beside many of their compounds, so one that has been made can seem unstable, most of all where that element is among its competing phases.", "r²SCAN can give a metal moments that are too large, or that the real one lacks, and can choose the wrong order."], "structure": {"cell": {"a": 3, "b": 4.219, "c": 8.419}, "sites": [["Fe", "1a", 0, 0, 0], ["Rh", "1f", 0.5, 0.5, 0], ["Rh", "1h", 0.5, 0.5, 0.5], ["Rh", "2s", 0.5, 0, 0.2453], ["Zn", "1c", 0, 0, 0.5], ["Zn", "2r", 0, 0.5, 0.2507]], "relaxed_in": "r²SCAN", "starting_structure": "a calculated one from the Alexandria database"}, "values": {"plasma_frequency_eV": 4.64, "rms_fermi_velocity_1e5_m_per_s": 5.24, "resistivity_times_mean_free_path_1e-16_ohm_m2": 13.3, "lowest_plasma_frequency_eV": 2.51, "highest_plasma_frequency_eV": 5.95, "resistivity_times_mean_free_path_along_best_axis_1e-16_ohm_m2": 7.76, "resistivity_times_mean_free_path_along_worst_axis_1e-16_ohm_m2": 36.3}, "ground_state": {"method": "r²SCAN", "program": "dft", "energy_above_hull_meV_per_atom": 13, "magnetic_order": "antiferromagnetic"}, "notes_on_the_results": {"notes": ["The plasma frequency is 5.95 eV along a, 4.80 along b and 2.51 along c, with a root mean square of 4.64. On their own k-mesh, these sums have 0.40 states per eV and atom at the Fermi level.", "The resistivity times λ is 7.76 × 10⁻¹⁶ Ω m² along a, 14.5 along b and 36.3 along c, with a harmonic mean of 13.3."]}, "run_times": {"this_property": ["r²SCAN single point with band energies, 19 runs (16 atoms, 384 k-points, spin-polarised): from 40 s (bands at 80 k-points) to 86 s (bands at 320 k-points) on 16 vCPUs (AMD EPYC), summing to 19 min.", "BoltzTraP2, band interpolation and Boltzmann transport, 5 runs (16 atoms, 30 bands): from 10 s (80 irreducible k-points) to 1.7 min (3,104 irreducible k-points) on 4 vCPUs (AMD EPYC), summing to 2.7 min.", "Together these used 5.4 vCPU-hours."]}}